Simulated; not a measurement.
{"formula": "Ba4CaCu2O6(CO3)", "space_group": "Amm2", "property": "Raman spectrum", "method": {"name": "harmonic modes at Γ, from force constants, Born charges and Raman tensors by perturbation theory in r²SCAN, with Placzek's formula for a powder's areas at 532 nm and 300 K, off resonance", "program": "The DFT code, with our own scripts for the modes, their symmetries and their areas", "known_error": "In our tests on 40 insulators, half of 110 measured Raman lines were met within 1.4%, and nine in ten within 7%; the line of largest area was the one that is measured strongest in 8 of 10 crystals (whose spectra we took from memory), and no efficiency was set against a measured one."}, "notes": ["Strongest means of largest area. Widths aren't calculated, and a narrow line may stand taller.", "Only a few kinds of bond are examined in naming a mode's motion, so it may also stretch others.", "Copper's filled 3d levels lie too high in r²SCAN, which often makes the gap far too narrow, so the electrons' response may be several times too large.", "Stability away from Γ wasn't calculated."], "caution": "Some of these results are doubtful; see the notes after them.", "values": {"lines_allowed_by_symmetry": 48, "strongest_line_cm-1": 697, "strongest_line_percent_of_area": 23, "strongest_line_efficiency_1e-9_per_cm_per_sr": 810, "total_efficiency_1e-9_per_cm_per_sr": 3500, "lines": [{"frequency_cm-1": 56, "symmetry": "B1", "area_percent_of_strongest": 1, "kinetic_energy_and_motion": "O 93%; turns CO₃ groups"}, {"frequency_cm-1": 72, "symmetry": "A2", "area_percent_of_strongest": "<1", "kinetic_energy_and_motion": "Ba 95%"}, {"frequency_cm-1": 74, "symmetry": "B1", "area_percent_of_strongest": "<1", "kinetic_energy_and_motion": "Ba 97%"}, {"frequency_cm-1": 78, "symmetry": "A2", "area_percent_of_strongest": "<1", "kinetic_energy_and_motion": "Ba 97%"}, {"frequency_cm-1": 90, "symmetry": "B2", "area_percent_of_strongest": "<1", "kinetic_energy_and_motion": "Cu 51%, Ba 32%, O 16%"}, {"frequency_cm-1": 93, "symmetry": "A2", "area_percent_of_strongest": "<1", "kinetic_energy_and_motion": "Ba 79%, O 21%"}, {"frequency_cm-1": 97, "symmetry": "A1", "area_percent_of_strongest": 1, "kinetic_energy_and_motion": "Ba 44%, O 25%, Cu 25%"}, {"frequency_cm-1": 100, "symmetry": "B2", "area_percent_of_strongest": "<1", "kinetic_energy_and_motion": "Ba 67%, Cu 16%"}, {"frequency_cm-1": 106, "symmetry": "B1", "area_percent_of_strongest": 1, "kinetic_energy_and_motion": "Ba 89%"}, {"frequency_cm-1": 107, "symmetry": "B2", "area_percent_of_strongest": "<1", "kinetic_energy_and_motion": "Ba 52%, O 43%"}, {"frequency_cm-1": 109, "symmetry": "A1", "area_percent_of_strongest": 1, "kinetic_energy_and_motion": "Ba 64%, Cu 29%"}, {"frequency_cm-1": 119, "symmetry": "B2", "area_percent_of_strongest": 3, "kinetic_energy_and_motion": "Ba 58%, O 37%"}, {"frequency_cm-1": 124, "symmetry": "A2", "area_percent_of_strongest": 12, "kinetic_energy_and_motion": "O 80%, Ba 20%"}, {"frequency_cm-1": 132, "symmetry": "B1", "area_percent_of_strongest": 5, "kinetic_energy_and_motion": "O 76%"}, {"frequency_cm-1": 139, "symmetry": "A2", "area_percent_of_strongest": 18, "kinetic_energy_and_motion": "O 93%; turns CO₃ groups"}, {"frequency_cm-1": 139, "symmetry": "B2", "area_percent_of_strongest": 1, "kinetic_energy_and_motion": "O 84%; shifts CO₃ groups"}, {"frequency_cm-1": 139, "symmetry": "A1", "area_percent_of_strongest": "<1", "kinetic_energy_and_motion": "O 62%, Cu 19%; shifts CO₃ groups"}, {"frequency_cm-1": 139, "symmetry": "B1", "area_percent_of_strongest": "<1", "kinetic_energy_and_motion": "Cu 38%, Ba 32%, O 20%"}, {"frequency_cm-1": 147, "symmetry": "A1", "area_percent_of_strongest": 2, "kinetic_energy_and_motion": "Ba 61%, Cu 19%, O 16%"}, {"frequency_cm-1": 152, "symmetry": "A1", "area_percent_of_strongest": 1, "kinetic_energy_and_motion": "Ba 58%, Cu 20%, O 17%"}, {"frequency_cm-1": 152, "symmetry": "B2", "area_percent_of_strongest": "<1", "kinetic_energy_and_motion": "O 69%, Cu 17%"}, {"frequency_cm-1": 158, "symmetry": "B2", "area_percent_of_strongest": "<1", "kinetic_energy_and_motion": "O 58%, Cu 22%"}, {"frequency_cm-1": 170, "symmetry": "B1", "area_percent_of_strongest": 2, "kinetic_energy_and_motion": "O 87%"}, {"frequency_cm-1": 180, "symmetry": "B1", "area_percent_of_strongest": "<1", "kinetic_energy_and_motion": "Cu 73%, O 24%"}, {"frequency_cm-1": 209, "symmetry": "A2", "area_percent_of_strongest": 34, "kinetic_energy_and_motion": "O 99%"}, {"frequency_cm-1": 219, "symmetry": "B1", "area_percent_of_strongest": "<1", "kinetic_energy_and_motion": "O 97%"}, {"frequency_cm-1": 231, "symmetry": "B1", "area_percent_of_strongest": 52, "kinetic_energy_and_motion": "O 99%"}, {"frequency_cm-1": 234, "symmetry": "B2", "area_percent_of_strongest": "<1", "kinetic_energy_and_motion": "O 80%, Cu 20%"}, {"frequency_cm-1": 252, "symmetry": "A1", "area_percent_of_strongest": "<1", "kinetic_energy_and_motion": "O 69%, Cu 19%"}, {"frequency_cm-1": 269, "symmetry": "B1", "area_percent_of_strongest": "<1", "kinetic_energy_and_motion": "Ca 77%, Cu 18%"}, {"frequency_cm-1": 278, "symmetry": "A1", "area_percent_of_strongest": "<1", "kinetic_energy_and_motion": "Ca 67%, O 23%"}, {"frequency_cm-1": 321, "symmetry": "B2", "area_percent_of_strongest": "<1", "kinetic_energy_and_motion": "Ca 70%, O 23%"}, {"frequency_cm-1": 370, "symmetry": "B1", "area_percent_of_strongest": "<1", "kinetic_energy_and_motion": "O 79%, Cu 16%"}, {"frequency_cm-1": 397, "symmetry": "A1", "area_percent_of_strongest": "<1", "kinetic_energy_and_motion": "O 73%, Cu 25%"}, {"frequency_cm-1": 407, "symmetry": "B2", "area_percent_of_strongest": "<1", "kinetic_energy_and_motion": "O 64%, Cu 29%"}, {"frequency_cm-1": 448, "symmetry": "B2", "area_percent_of_strongest": 16, "kinetic_energy_and_motion": "O 100%"}, {"frequency_cm-1": 558, "symmetry": "A1", "area_percent_of_strongest": 54, "kinetic_energy_and_motion": "O 98%; stretches Cu–O"}, {"frequency_cm-1": 606, "symmetry": "A1", "area_percent_of_strongest": 2, "kinetic_energy_and_motion": "O 77%, Cu 22%; stretches Cu–O"}, {"frequency_cm-1": 643, "symmetry": "A1", "area_percent_of_strongest": 84, "kinetic_energy_and_motion": "O 99%; stretches Cu–O"}, {"frequency_cm-1": 657, "symmetry": "B1", "area_percent_of_strongest": "<1", "kinetic_energy_and_motion": "O 73%, Cu 26%; stretches Cu–O"}, {"frequency_cm-1": 668, "symmetry": "A1", "area_percent_of_strongest": 17, "kinetic_energy_and_motion": "O 92%; bends CO₃ groups"}, {"frequency_cm-1": 675, "symmetry": "B2", "area_percent_of_strongest": 1, "kinetic_energy_and_motion": "O 76%, Cu 22%; stretches Cu–O"}, {"frequency_cm-1": 695, "symmetry": "B1", "area_percent_of_strongest": 10, "kinetic_energy_and_motion": "O 92%; bends CO₃ groups"}, {"frequency_cm-1": 697, "symmetry": "A1", "area_percent_of_strongest": 100, "kinetic_energy_and_motion": "O 100%; stretches Cu–O"}, {"frequency_cm-1": 860, "symmetry": "B2", "area_percent_of_strongest": "<1", "kinetic_energy_and_motion": "C 80%, O 20%; bends CO₃ groups"}, {"frequency_cm-1": 1069, "symmetry": "A1", "area_percent_of_strongest": 3, "kinetic_energy_and_motion": "O 100%; stretches C–O symmetrically"}, {"frequency_cm-1": 1393, "symmetry": "A1", "area_percent_of_strongest": 1, "kinetic_energy_and_motion": "C 73%, O 27%; stretches C–O antisymmetrically"}, {"frequency_cm-1": 1434, "symmetry": "B1", "area_percent_of_strongest": "<1", "kinetic_energy_and_motion": "C 73%, O 27%; stretches C–O antisymmetrically"}], "optical_modes_by_where_symmetry_allows_them": {"Raman": "6A2", "Raman and infrared": "15A1 + 14B1 + 13B2"}, "mean_electronic_permittivity": 4.08}, "structure": {"cell": {"a": 8.188, "b": 8.032, "c": 8.271}, "sites": [["Ba", "8f", 0.2333, 0.2479, 0], ["Ca", "2a", 0, 0, 0.254], ["Cu", "2a", 0, 0, 0.7512], ["Cu", "2b", 0.5, 0, 0.2672], ["C", "2b", 0.5, 0, 0.7776], ["O", "2a", 0, 0, 0.5295], ["O", "2a", 0, 0, 0.9748], ["O", "2b", 0.5, 0, 0.9342], ["O", "4c", 0.2812, 0, 0.2641], ["O", "4c", 0.3624, 0, 0.702], ["O", "4d", 0, 0.2253, 0.7513]], "relaxed_in": "r²SCAN", "starting_structure": "a calculated one from the Materials Project"}, "ground_state": {"method": "r²SCAN", "program": "dft", "energy_above_hull_meV_per_atom": 0, "magnetic_order": "none"}, "notes_on_the_results": {"notes": ["The line at 643 cm⁻¹ is 84% as strong as the strongest, so a small error could make them change places.", "In the vibration at 697 cm⁻¹, with the largest move of an atom taken as 0.1 Å, the first-order changes of length include +0.05 to +0.10 Å for Cu–O (1.79 to 1.85 Å long, and changing most at 1.81) and −0.10 to −0.05 Å for Ca–O (2.21 to 2.31 Å long, and changing most at 2.21).", "For the three strongest lines, the sites with at least 15% of the kinetic energy are: O6 (63%) and O4 (16%) in the A1 line at 697 cm⁻¹; O4 (75%) in the A1 line at 643 cm⁻¹; O2 (59%), O1 (20%) and O6 (19%) in the A1 line at 558 cm⁻¹. An element's sites are numbered in the structure's order.", "With a least direct gap of only 0.78 eV in r²SCAN, the Raman strengths are rough, and in our test a gap of 1.2 eV gave ZnO the wrong strongest line. They grow fast as a gap narrows, so any error in the gap shows in them, and a laser of 2.33 eV that is near the real gap, or above it, gives other strengths, by resonance.", "Polar modes are given at their transverse frequencies, with only the Raman area that is scattered within about 15 cm⁻¹ of those. Their longitudinal and oblique waves scatter at other frequencies, up to 1469 cm⁻¹, and are left out of the lines, the total and the shares.", "The remaining notes are on the crystal's structure and ground state.", "At its size, the gap in r²SCAN is typically 20 to 40% too narrow, by our tests, and can be under half the real one."]}, "run_times": {"this_property": ["r²SCAN DFPT Γ-point phonons, permittivity and Born charges with their ground state (17 atoms, 150 k-points, further k-points of its own for the field's response): 3.8 min on 16 vCPUs (Intel Xeon).", "r²SCAN DFPT Raman tensors and χ⁽²⁾ with their ground state (17 atoms, 48 k-points, 100-point k-mesh for the density and further k-points of its own for the field's response): 20 min on 16 vCPUs (Intel Xeon).", "Together these used 6.2 vCPU-hours."]}}